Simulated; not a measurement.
{"formula": "C18H12O14Yb2", "space_group": "P-1", "property": "orbital make-up of the electronic states", "method": {"name": "r²SCAN+rVV10, with Löwdin's projections of the states", "program": "our DFT code", "known_error": "In our tests on 61 crystals, our DFT code and VASP agreed within 0.05 eV on a centre and 1 point on a share nine times in ten, but another choice of orbitals often changes a share by 10 to 60% of itself, and typically moves a centre by 0.1 eV, or by 0.3 for an early metal's d and 0.7 for a metal's p."}, "notes": ["Our DFT code projects the states on free atoms' orbitals, made orthogonal by Löwdin's method, and our own script averages over energy, so counts and shares are approximate.", "A shell's centre is the mean energy of the middle 80% of its filled states, over all its element's atoms, and its marks are the means around their 10% and 90% points. Its count includes its share of the bonds, so a formally empty shell has one too.", "What a shell has below the lowest energy that is counted, as in the 2s bands of N, O and F, is left out, so its count can be short.", "Energies are from the valence-band top, and states are counted down to −12 eV. A shell may have gaps between its marks, so its centre is a mean and needn't be a level. Weight in a distant band can pull a mark far out, and the centre too.", "The shares of the highest filled and the lowest empty state are means over any states that are degenerate with them. Those within 0.3 eV can differ, since a flatter band nearby can outweigh that state.", "The rest of the states lies in shells that aren't named, such as most elements' outer s, or in no orbital, as between the atoms. Most metals' empty p shells aren't projected on, so their neighbours' counts and shares take in part of that weight.", "The d shell of Yb is wide enough to take in part of the neighbours' states, so its weight in the filled states can be too high.", "These states are calculated without spin–orbit coupling, which would split Yb 4f.", "The remaining notes are on the crystal's structure and ground state.", "r²SCAN binds trivalent Yb too weakly, by about 0.6 eV for each Yb atom beyond its usual error, and divalent YbCl₂ by 0.4, in our tests against measurement. It also puts Yb's filled 4f levels too high, which narrows the gap of a compound of divalent Yb or closes it.", "Beside the open 4f shell of trivalent Ce, Eu or Yb, the gap in r²SCAN+rVV10 usually opens at the 4f levels, and was 4 to 8 times too narrow in our tests on five oxides.", "r²SCAN+rVV10 can choose the wrong magnetic order, or give one to a crystal that really has none."], "caution": "The crystal's structure or ground state is in some doubt; see the notes after the results.", "structure": {"cell": {"a": 6.992, "b": 7.47, "c": 10.1, "alpha": 74.52, "beta": 71.4, "gamma": 87.8}, "sites": [["Yb", "2i", 0.1882, 0.2837, 0.4862], ["H", "2i", 0.2306, 0.4157, 0.146], ["H", "2i", 0.1847, 0.8027, 0.093], ["H", "2i", 0.3399, 0.3925, 0.8936], ["H", "2i", 0.2793, 0.6625, 0.3357], ["H", "2i", 0.433, 0.8049, 0.8537], ["H", "2i", 0.496, 0.5868, 0.3352], ["C", "2i", 0.0621, 0.4892, 0.8571], ["C", "2i", 0.1229, 0.4646, 0.7087], ["C", "2i", 0.1298, 0.451, 0.0822], ["C", "2i", 0.1913, 0.4394, 0.9403], ["C", "2i", 0.2132, 0.9911, 0.2793], ["C", "2i", 0.3238, 0.8877, 0.052], ["C", "2i", 0.3608, 0.9981, 0.1339], ["C", "2i", 0.4182, 0.9296, 0.5593], ["C", "2i", 0.4622, 0.8889, 0.9184], ["O", "2i", 0.0267, 0.5343, 0.6217], ["O", "2i", 0.1138, 0.8378, 0.3508], ["O", "2i", 0.1986, 0.1324, 0.325], ["O", "2i", 0.2494, 0.9914, 0.6091], ["O", "2i", 0.2652, 0.3583, 0.672], ["O", "2i", 0.3608, 0.5525, 0.3372], ["O", "2i", 0.4699, 0.7656, 0.5955]], "relaxed_in": "r²SCAN+rVV10", "starting_structure": "a measured one from the Crystallography Open Database"}, "values": {"filled_shells": {"Yb 5d": {"electrons_per_atom": 1.2, "centre_eV": -4.34, "lower_mark_eV": -7.8, "upper_mark_eV": -1.2}, "Yb 4f": {"electrons_per_atom": 13.0, "centre_eV": -1.49, "lower_mark_eV": -2.5, "upper_mark_eV": -0.5}, "H 1s": {"electrons_per_atom": 0.6, "centre_eV": -5.62, "lower_mark_eV": -9.0, "upper_mark_eV": -2.5}, "C 2p": {"electrons_per_atom": 2.5, "centre_eV": -4.62, "lower_mark_eV": -9.4, "upper_mark_eV": -0.6}, "O 2p": {"electrons_per_atom": 4.7, "centre_eV": -3.35, "lower_mark_eV": -7.3, "upper_mark_eV": -0.8}}, "shares_within_0.3_eV_of_the_valence_band_top_percent": {"O 2p": 58, "Yb 4f": 23, "C 2p": 12, "Yb 5d": 1, "the rest": 5}, "shares_within_0.3_eV_of_the_conduction_band_bottom_percent": {"Yb 4f": 93, "O 2p": 6, "the rest": 1}, "shares_of_the_highest_filled_state_percent": {"O 2p": 71, "C 2p": 16, "Yb 4f": 4, "Yb 5d": 1, "the rest": 9}, "shares_of_the_lowest_empty_state_percent": {"Yb 4f": 93, "O 2p": 6, "the rest": 1}}, "ground_state": {"method": "r²SCAN+rVV10", "program": "our DFT code", "energy_above_hull_meV_per_atom": 132, "magnetic_order": "antiferromagnetic", "kind_of_order_is_decided_in_this_method": false}, "notes_on_the_results": {"notes": ["The remaining notes are on the crystal's structure and ground state.", "The magnetic order is undecided, since the lowest states are too close to rank with confidence.", "The gap depends on the order: in r²SCAN+rVV10 and on the same k-points, another state, with a net moment of 1.0 μB per formula unit, has a gap that is 0.06 eV narrower."]}, "run_times": {"this_property": ["Our DFT code, r²SCAN+rVV10 single point with density of states (46 atoms, 80 k-points, 432-point k-mesh for the density of states, spin-polarised): 24 min on 16 vCPUs (AMD EPYC)."]}}